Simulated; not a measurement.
{"formula": "La5PTe4", "space_group": "I4/mmm", "property": "orbital make-up of the electronic states", "method": {"name": "r²SCAN+rVV10, with Löwdin's projections of the states", "program": "our DFT code", "known_error": "In our tests on 61 crystals, our DFT code and VASP agreed within 0.05 eV on a centre and 1 point on a share nine times in ten, but another choice of orbitals often changes a share by 10 to 60% of itself, and typically moves a centre by 0.1 eV, or by 0.3 for an early metal's d and 0.7 for a metal's p."}, "notes": ["Our DFT code projects the states on free atoms' orbitals, made orthogonal by Löwdin's method, and our own script averages over energy, so counts and shares are approximate.", "A shell's centre is the mean energy of the middle 80% of its filled states, over all its element's atoms, and its marks are the means around their 10% and 90% points. Its count includes its share of the bonds, so a formally empty shell has one too.", "Energies are from the Fermi level, and states are counted down to −12 eV, or −17 for La 5d, P 3p, Te 5s and Te 5p. A shell may have gaps between its marks, so its centre is a mean and needn't be a level. Weight in a distant band can pull a mark far out, and the centre too.", "Densities of states are of both spins, and are converged to about 5%, except beside narrow peaks and in dips. Those at the Fermi level are averaged over about 0.1 eV, so beside a steep edge they take in its tail.", "The rest of the states lies in shells that aren't named, such as most elements' outer s, or in no orbital, as between the atoms. Most metals' empty p shells aren't projected on, so their neighbours' counts and shares take in part of that weight.", "The d shell of La is wide enough to take in part of the neighbours' states, so its weight in the filled states and at the Fermi level can be too high.", "The f shell of La is empty in the free atom, so its count is mixed in from other states, and its weight in the filled states and at the Fermi level depends much on the projection.", "These states are calculated without spin–orbit coupling, which would split Te 5p."], "structure": {"cell": {"a": 4.502, "c": 32.069}, "sites": [["La", "2a", 0, 0, 0], ["La", "4e", 0, 0, 0.204], ["La", "4e", 0, 0, 0.4098], ["P", "2b", 0, 0, 0.5], ["Te", "4e", 0, 0, 0.101], ["Te", "4e", 0, 0, 0.3052]], "relaxed_in": "r²SCAN+rVV10", "starting_structure": "a calculated one from the Alexandria database"}, "values": {"filled_shells": {"La 5d": {"electrons_per_atom": 2.2, "centre_eV": null, "lower_mark_eV": null, "upper_mark_eV": -0.3}, "La 4f": {"electrons_per_atom": 0.2, "centre_eV": -2.13, "lower_mark_eV": -4.2, "upper_mark_eV": -0.1}, "P 3p": {"electrons_per_atom": 3.8, "centre_eV": -2.6, "lower_mark_eV": -3.3, "upper_mark_eV": -2.2}, "Te 5s": {"electrons_per_atom": 1.6, "centre_eV": -12.16, "lower_mark_eV": -12.4, "upper_mark_eV": -11.9}, "Te 5p": {"electrons_per_atom": 4.4, "centre_eV": -3.91, "lower_mark_eV": null, "upper_mark_eV": -3.1}}, "states_at_the_fermi_level_per_eV_per_atom": 0.54, "mean_states_per_eV_per_atom_in_ranges_from_the_fermi_level": {"−1.5 to 0 eV": 0.27, "−0.3 to 0 eV": 0.48, "0 to 0.3 eV": 0.61, "0 to 1.5 eV": 1.71}, "shares_at_the_fermi_level_percent": {"La 5d": 73, "La 4f": 15, "Te 5p": 5, "P 3p": 1, "the rest": 6}, "states_at_the_fermi_level_per_eV_per_atom_of_its_element": {"La 5d": 0.78, "La 4f": 0.16, "P 3p": 0.061, "Te 5s": 0.004, "Te 5p": 0.069}}, "ground_state": {"method": "r²SCAN+rVV10", "program": "our DFT code", "energy_above_hull_meV_per_atom": 36, "magnetic_order": "none"}, "notes_on_the_results": {"notes": ["Part of La 5d lies far down, among the s bands, which pull its lower mark down to −8.3 eV, and can pull its centre too, which comes out at −2.97 eV, so neither is given as a value.", "Part of Te 5p lies far down, among the s bands, which pull its lower mark down to −4.9 eV, so that isn't given as a value.", "Within 1.5 eV of the Fermi level the density of states, per eV and atom and averaged over about 0.1 eV, is highest (8.50) at the upper end of that range. Within 1.5 eV of the Fermi level it is lowest (0.009) at the lower end of that range."]}, "run_times": {"this_property": ["Our DFT code, r²SCAN+rVV10 single point with density of states (10 atoms, 8×8×8 k-mesh, 15×15×15 k-mesh for the density of states): 75 s on 16 vCPUs (Intel Xeon)."]}}